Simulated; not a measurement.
{"formula": "V6CrGa", "space_group": "Pm-3", "property": "relaxed structure and formation energy", "method": {"name": "r²SCAN", "program": "dft", "known_error": "On magnetic metals in our tests, it missed measured formation enthalpies by 0.08 eV per atom and volumes by 2% on average. Its competing phases and elements may have used any of our builds. Put on one zero, their energies agreed within 0.13 meV per atom in nine of ten, but about one magnetic run in fifty ended in another state."}, "notes": ["A learned potential took the relaxation's first steps, and DFT finished it. No distortion of lower symmetry was looked for, except any that an order of spins or orbitals brings, so the crystal may be unstable against one.", "The hull is built from a list of measured and predicted phases of these elements, in the same method. Most of those were relaxed by a learned potential and then loosely by DFT, which in a few left the potential's cell as it was.", "In our tests the cohesive energies of 22 transition metals missed by 0.4 eV per atom on average, and a compound carries its elements' errors in proportion.", "The states at the Fermi level are averaged over about 0.1 eV.", "The formation energy is relative to bcc V, antiferromagnetic bcc Cr and α-Ga.", "Our list of phases has no other structure of this formula, so none was compared.", "r²SCAN puts the magnetic metals Cr, Fe and Co too low in energy beside many of their compounds, so one that has been made can seem unstable, most of all where that element is among its competing phases. In our tests, the formation energies of CoSb, Co₂P, Zr₂Co, HfCo₂, FeGe, FeSi and Cr₃Si lay about 0.1 to 0.2 eV per atom above measured ones, but those of Pt's alloys with Cr or Fe (CrPt₃, FePt, FePt₃ and Fe₃Pt) lay about as far below.", "r²SCAN can give a metal moments that are too large, or that the real one lacks, and can choose the wrong order."], "values": {"formation_energy_eV_per_atom": -0.113, "energy_above_hull_meV_per_atom": 32, "cohesive_energy_eV_per_atom": 4.41, "band_gap_eV": 0.0, "states_at_fermi_level_per_eV_per_atom": 0.76, "unenhanced_sommerfeld_coefficient_mJ_per_K2_per_mol_of_atoms": 1.78, "density_g_per_cm3": 6.71, "volume_Å3_per_atom": 13.23, "magnetic_order": "ferrimagnetic", "kind_of_order_is_decided_in_this_method": true, "net_moment_μB_per_formula_unit": 0.14, "dimensions_of_bonding": 3, "is_polar": false, "nearest_neighbours_Å": {"V–V": 2.3, "V–Cr": 2.63, "V–Ga": 2.66}, "neighbours": {"V": "10 V (1 at 2.30, 1 at 2.43 and 8 at 2.90 Å), 2 Cr at 2.63 Å and 2 Ga at 2.66 Å", "Cr": "12 V at 2.63 Å [distorted icosahedron]", "Ga": "12 V at 2.66 Å [icosahedron]"}, "lowest_mixture_of_other_formulas": [{"formula": "V7Ga", "space_group": "F4_132", "share_of_atoms": 0.75, "formation_energy_eV_per_atom": -0.147, "structure_is_from": "our own calculations"}, {"formula": "V3Ga", "space_group": "Fm-3m", "share_of_atoms": 0.125, "formation_energy_eV_per_atom": -0.278, "structure_is_from": "our own calculations"}, {"formula": "Cr", "share_of_atoms": 0.125}], "energy_above_that_mixture_meV_per_atom": 32}, "structure": {"cell": {"a": 4.73}, "sites": [["V", "6f", 0.2429, 0, 0.5], ["Cr", "1a", 0, 0, 0], ["Ga", "1b", 0.5, 0.5, 0.5]], "relaxed_in": "r²SCAN", "before_relaxation": {"source": "a calculated one from the Open Quantum Materials Database", "space_group": "Pm-3", "cell": {"a": 4.713}, "sites": [["V", "6f", 0.2398, 0, 0.5], ["Cr", "1a", 0, 0, 0], ["Ga", "1b", 0.5, 0.5, 0.5]]}}, "notes_on_the_results": {"notes": ["The relaxed crystal is itself among the listed phases, one from OQMD."]}, "run_times": {"relaxation_and_ground_state": ["The learned potential PET-OMat, first guess at the structure, which DFT may not use (8 atoms): 11 s on 4 vCPUs (Intel Xeon).", "r²SCAN single point, 11 runs (8 atoms): from 7 s (432 k-points, light settings) to 33 s (432 k-points, spin-polarised, light settings) on 4 vCPUs (AMD EPYC), summing to 3.1 min.", "r²SCAN single point, 7 runs (16 atoms, spin-polarised): from 10 s (5×5×5 k-mesh, light settings) to 47 s (432 k-points) on 16 vCPUs (AMD EPYC), summing to 2.3 min.", "r²SCAN relaxation (8 atoms, 432 k-points, spin-polarised, 6 steps): 10 s on 16 vCPUs (AMD EPYC).", "r²SCAN single point, 2 runs (8 atoms, spin-polarised, light settings): 27 s (250 k-points) and 29 s (256 k-points) on 4 vCPUs (AMD EPYC).", "r²SCAN relaxation (16 atoms, 180 k-points, spin-polarised, 5 steps): 1.7 min on 16 vCPUs (AMD EPYC).", "r²SCAN single point with band energies (8 atoms, 864 k-points, bands at 121 k-points, spin-polarised): 11 s on 16 vCPUs (AMD EPYC).", "Together these used 86 vCPU-minutes."]}}